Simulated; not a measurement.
{"formula": "Co2RhSe6", "space_group": "C2/m", "property": "plasma frequency and Fermi velocity", "method": {"name": "r²SCAN", "program": "The DFT code and BoltzTraP2 26.3.1", "known_error": "In our tests on 28 metals, its plasma frequencies missed the measured ones by 13% in the median and were mostly too high, most of all in the magnets Fe and FeSn, at 1.7 and 2.6 times the measured."}, "notes": ["BoltzTraP2 interpolated the bands from 913 irreducible k-points. The sums over the Fermi surface are at 300 K, without spin–orbit coupling. The plasma frequency is Drude's, unscreened. All electrons are taken to have one mean free path λ, which isn't calculated. Correlations that make electrons heavier are left out."], "values": {"plasma_frequency_eV": 2.13, "rms_fermi_velocity_1e5_m_per_s": 3.74, "resistivity_times_mean_free_path_1e-16_ohm_m2": 44.5, "lowest_plasma_frequency_eV": 1.07, "highest_plasma_frequency_eV": 2.6, "resistivity_times_mean_free_path_along_best_axis_1e-16_ohm_m2": 33.0, "resistivity_times_mean_free_path_along_worst_axis_1e-16_ohm_m2": 145}, "structure": {"cell": {"a": 17.998, "b": 3.595, "c": 4.999, "beta": 90.51}, "sites": [["Co", "4i", 0.3399, 0, 0.4823], ["Rh", "2a", 0, 0, 0], ["Se", "4i", 0.125, 0, 0.7933], ["Se", "4i", 0.2153, 0, 0.2761], ["Se", "4i", 0.4548, 0, 0.6985]], "relaxed_in": "r²SCAN", "starting_structure": "a calculated one from the Open Quantum Materials Database"}, "ground_state": {"method": "r²SCAN", "program": "dft", "energy_above_hull_meV_per_atom": 16, "magnetic_order": "none"}, "notes_on_the_results": {"notes": ["The plasma frequency is 2.60 eV at 35° from [101], 2.39 along b and 1.07 at 24° from [10−1], with a root mean square of 2.13. On their own k-mesh, these sums have 0.22 states per eV and atom at the Fermi level.", "The resistivity times λ is 33.0 × 10⁻¹⁶ Ω m² along b, 33.2 at 35° from [101] and 145 at 24° from [10−1], with a harmonic mean of 44.5."]}, "run_times": {"this_property": ["r²SCAN single point with band energies, 5 runs (9 atoms, 336 k-points): from 11 s (bands at 128 k-points) to 26 s (bands at 913 k-points) on 16 vCPUs (AMD EPYC), summing to 89 s.", "BoltzTraP2, band interpolation and Boltzmann transport, 3 runs (9 atoms, 4 bands): from 3 s (128 irreducible k-points) to 7 s (913 irreducible k-points) on 4 vCPUs (AMD EPYC), summing to 13 s.", "Together these used 25 vCPU-minutes."]}}